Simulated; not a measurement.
{"property": "hyperfine couplings of a paramagnetic defect, as ESR and ENDOR would see them", "host": "α-quartz SiO₂", "formula": "SiO2", "defect": "N on a site of O next to an interstitial F", "symbol": "N_O–F_i", "charge": -1, "spin_S": "1/2", "method": "Every coupling is calculated by DFT, and not measured, in the plane-wave PAW program VASP 6.6.1 (a patched build), with the tensors as in Szász, Hornos, Marsman and Gali (Phys. Rev. B 88, 075202). Each is under its method's name: the screened hybrid HSE06; DD-PBE0, an unscreened hybrid with a share of 1/ε∞ = 0.417 of exact exchange (with ε∞ from r²SCAN in our DFT code); the meta-GGA r²SCAN; or the GGA PBEsol. With less exact exchange a trapped carrier tends to spread further. The cell has 144 sites, on r²SCAN's lattice from our DFT code, with the Γ point alone, a cutoff of 400 eV and the PAW files F, N, O and Si_GW. The starting structure and the spin came from an earlier search over sites, shapes and spins, in r²SCAN and HSE06 in our DFT code. HSE06 relaxed it at that spin, aiming at forces under 0.05 eV/Å. Each method was then made self-consistent at that one structure and spin, from HSE06's orbitals. The contact term includes VASP's perturbative term for the core's polarisation at F, N and O, which VASP finds with a GGA's potential in every method. It leaves out the frozen core's polarisation at Si. The calculation is scalar-relativistic, with no spin–orbit coupling, and so has no g shift and no orbital term. It has no vibrations either. Nuclear spins, moments and abundances are from EasySpin's table, after Stone (IAEA INDC(NDS)-0658 and 0650).", "lab_check": "For nuclei other than transition-metal guests' own, the method passed its check against 73 measured couplings of 45 centres: HSE06's median error in a coupling's size was 7%, with 65 within 30%. DD-PBE0's was 7%, r²SCAN's 10% and PBEsol's 19%. HSE06's median error in 16 measured quadrupole couplings' sizes was 8%, and 58 of 71 centres had the point group of their source's model. Signs weren't checked, and many of the measured values were read from abstracts or from others' tables. Another 8 measured centres have no finished calculation.", "known_error": "In tests in HSE06 on a few centres, the largest coupling of the atom with the most spin changed by up to 7% in a cell twice as large (5 centres, in SiC, AlN, Si₃N₄ and HfO₂), by up to 3% with a higher cutoff and finer grids (9 centres), and by under 1% when relaxed further (10). In the first two of those tests, weaker couplings changed by up to 11% and 6%. All of those were at the Γ point. For five more centres in smaller cells of InGaZnO₄, In₂O₃ and ZnO, three of them at a mean-value point, the higher cutoff and finer grids changed none by over 4%. In narrower gaps the spin reaches further, and the errors are larger: for Se⁺ in Si, in PBEsol, 512 sites on a mesh changed the nearest Si's coupling by about 20%, and a weaker one by over a factor of two. Each PAW file was tested on a few small radicals or free ions, against all-electron X2C in PySCF in the same functional, with the coupling's operator by our own code. Each isotope below has VASP's error in a for the worst test with s-like spin, and for the worst with pure p or d spin, whose a comes from polarisation alone, where there was such a test. Those errors are percentages of the all-electron HSE06 value, and a positive one lies on the side away from zero. With p or d spin, much of r²SCAN's and PBEsol's difference from HSE06 in a is this error in the core's treatment, so b and the atoms' spins compare the functionals more fairly. The field gradients weren't tested in that way. Quadrupole couplings of B, Zn, Ga, Ge and In may be somewhat off. Searching 61 defects again, with three times the random moves, found a lower state at 7 of their 183 stable charges (4%).", "definitions": "Couplings are for H = S·A·I, with the state's whole spin S, and include the sign of the isotope's magnetic moment. The isotropic part a is the contact term. The axial part b is half of the dipolar principal value of largest size, so an axial tensor has a + 2b along its axis and a − b across it. At g = 2, 28.0 MHz splits a line by 1 mT. Vzz is the electric field gradient's principal value of largest size, and η is |Vxx − Vyy|/|Vzz|. In the methods other than HSE06, b and Vzz are from the principal values whose axes lie nearest to HSE06's. An atom's spin is the net spin, in electrons, of all the space that is nearer to it than to any other atom, so a vacancy's is shared among its neighbours. The parts by angular momentum are those within its PAW sphere, which misses much of a diffuse orbital and can take in some of a neighbour's. Places are in Å from the defect's middle. They and the axes are in the Cartesian frame of the primitive cell below. A small v is a vacancy.", "structure_in_HSE06": {"in_words": "One F lies between the sites, with 1 Si at 1.72 Å and 1 N at 2.22 Å. One N lies 0.38 Å from a 2-fold site of O, with 2 Si at 1.69 to 1.73 Å. Those two atoms are 2.22 Å apart.", "atoms_as_element_x_y_z_spin": ["F 0.60 -0.88 -0.30 0.08", "N -0.60 0.88 0.30 0.85", "Si -2.07 0.35 -0.34 0.02", "Si 0.53 -0.05 1.21 -0.01"]}, "spin_on_all_atoms_by_element": {"HSE06": {"F": 0.08, "N": 0.85, "O": 0.06, "Si": 0.02}, "DD-PBE0": {"F": 0.07, "N": 0.87, "O": 0.05, "Si": 0.01}, "r²SCAN": {"F": 0.09, "N": 0.84, "O": 0.06, "Si": 0.01}, "PBEsol": {"F": 0.11, "N": 0.79, "O": 0.08, "Si": 0.02}}, "isotopes": {"¹⁹F": {"I": "1/2", "γ/2π_MHz/T": 40.078, "natural_abundance_percent": 100.0, "tests_on_radicals": {"with s-like spin": {"all_electron_a_in_HSE06_MHz": 999, "VASP's_error_percent": {"HSE06": -1, "r²SCAN": 7, "PBEsol": 0}}, "with pure p spin": {"all_electron_a_in_HSE06_MHz": 153, "VASP's_error_percent": {"HSE06": 32, "r²SCAN": 205, "PBEsol": 59}}, "VASP's_error_in_b_in_HSE06_percent": 1}}, "¹⁴N": {"I": "1", "γ/2π_MHz/T": 3.078, "Q_barn": 0.02044, "natural_abundance_percent": 99.632, "tests_on_radicals": {"with s-like spin": {"all_electron_a_in_HSE06_MHz": 127, "VASP's_error_percent": {"HSE06": 2, "r²SCAN": 13, "PBEsol": 5}}, "with pure p spin": {"all_electron_a_in_HSE06_MHz": 26.2, "VASP's_error_percent": {"HSE06": 6, "r²SCAN": 67, "PBEsol": 22}}, "VASP's_error_in_b_in_HSE06_percent": 3}}, "²⁹Si": {"I": "1/2", "γ/2π_MHz/T": -8.465, "natural_abundance_percent": 4.6832, "tests_on_radicals": {"with s-like spin": {"all_electron_a_in_HSE06_MHz": -416, "VASP's_error_percent": {"HSE06": 1, "r²SCAN": -5, "PBEsol": 2}}, "with pure p spin": {"all_electron_a_in_HSE06_MHz": -145, "VASP's_error_percent": {"HSE06": 3, "r²SCAN": -15, "PBEsol": 8}}, "VASP's_error_in_b_in_HSE06_percent": -1}}, "¹⁷O": {"I": "5/2", "γ/2π_MHz/T": -5.774, "Q_barn": -0.0256, "natural_abundance_percent": 0.038, "tests_on_radicals": {"with s-like spin": {"all_electron_a_in_HSE06_MHz": -275, "VASP's_error_percent": {"HSE06": 3, "r²SCAN": 15, "PBEsol": 6}}, "with pure p spin": {"all_electron_a_in_HSE06_MHz": -58.8, "VASP's_error_percent": {"HSE06": 5, "r²SCAN": 69, "PBEsol": 19}}, "VASP's_error_in_b_in_HSE06_percent": 2}}}, "about_the_shells": "No symmetry was imposed on the runs. The approximate point group has those of the crystal's operations that keep the nearby atoms within 0.07 Å (0.2 Å in a flexible network, if its bonds match), and the main spins and their couplings within 15%, in HSE06 or on a mesh if one was run. Spins and tensors are averaged over it, since the supercell and its k-point often have less symmetry than the defect. Where they split like nuclei by more than that, the group found is too low. A shell is the nuclei of one element that lie about as far from the defect's middle and whose principal values match within about 5% of the largest, by symmetry or by chance. Its values are their mean, and its place, neighbours and axis are those of one of them. Only the defect's own atoms, those with the most spin and the most strongly coupled are given, and none that lies nearly as close to the defect's image in the next cell. The values are for one frozen structure, whose spin can be gathered on fewer atoms than ESR finds. A real centre that hops or tunnels between like distortions shows their average, and one on another of the host's sites may differ.", "approximate_point_group": "C1", "shells": [{"nucleus": "¹⁹F", "count": 1, "role": "the defect's own", "place_Å": "0.60 -0.88 -0.30", "from_the_nearest_atom_with_the_most_spin_Å": 2.22, "neighbours": "1 Si at 1.72 Å", "spin_on_each_atom": {"HSE06": 0.08, "DD-PBE0": 0.067, "r²SCAN": 0.089, "PBEsol": 0.111}, "spin_in_its_sphere_in_HSE06": {"s": 0.002, "p": 0.073}, "isotropic_a_MHz": {"HSE06": 210, "DD-PBE0": 241, "r²SCAN": 228, "PBEsol": 148}, "core's_part_of_a_in_HSE06_MHz": -110, "axial_b_MHz": {"HSE06": 161, "DD-PBE0": 139, "r²SCAN": 176, "PBEsol": 207}, "principal_values_in_HSE06_MHz": [532, 49.6, 49.2], "axis_of_b_in_HSE06": "-0.58 0.81 0.09"}, {"nucleus": "¹⁴N", "count": 1, "role": "the defect's own and the one with the most spin in HSE06", "place_Å": "-0.60 0.88 0.30", "neighbours": "2 Si at 1.69 to 1.73 Å", "spin_on_each_atom": {"HSE06": 0.848, "DD-PBE0": 0.872, "r²SCAN": 0.837, "PBEsol": 0.787}, "spin_in_its_sphere_in_HSE06": {"s": 0.021, "p": 0.548}, "isotropic_a_MHz": {"HSE06": 27.9, "DD-PBE0": 32.4, "r²SCAN": 53.1, "PBEsol": 20.9}, "core's_part_of_a_in_HSE06_MHz": -39.7, "axial_b_MHz": {"HSE06": 40.2, "DD-PBE0": 40.9, "r²SCAN": 40.3, "PBEsol": 37.1}, "principal_values_in_HSE06_MHz": [108, -12.9, -11.8], "axis_of_b_in_HSE06": "-0.39 0.58 0.72", "quadrupole_coupling_eQVzz/h_MHz": {"HSE06": 5.11, "DD-PBE0": 5.22, "r²SCAN": 5.02, "PBEsol": 4.71}, "η_in_HSE06": 0.53}, {"nucleus": "²⁹Si", "count": 1, "place_Å": "-2.07 0.35 -0.34", "from_the_nearest_atom_with_the_most_spin_Å": 1.69, "neighbours": "3 O at 1.62 to 1.63 Å and 1 N at 1.69 Å", "spin_on_each_atom": {"HSE06": 0.025, "DD-PBE0": 0.023, "r²SCAN": 0.021, "PBEsol": 0.026}, "spin_in_its_sphere_in_HSE06": {"s": -0.003, "d": 0.012}, "isotropic_a_MHz": {"HSE06": 31.4, "DD-PBE0": 35.5, "r²SCAN": 33.5, "PBEsol": 26.3}, "axial_b_MHz": {"HSE06": -2.99, "DD-PBE0": -2.95, "r²SCAN": -2.99, "PBEsol": -3.1}, "principal_values_in_HSE06_MHz": [35.3, 33.5, 25.4], "axis_of_b_in_HSE06": "0.89 -0.27 -0.37"}, {"nucleus": "²⁹Si", "count": 1, "place_Å": "0.53 -0.05 1.21", "from_the_nearest_atom_with_the_most_spin_Å": 1.73, "neighbours": "3 O at 1.66 to 1.72 Å, 1 F at 1.72 Å and 1 N at 1.73 Å", "spin_on_each_atom": {"HSE06": -0.008, "DD-PBE0": -0.009, "r²SCAN": -0.011, "PBEsol": -0.008}, "spin_in_its_sphere_in_HSE06": {"s": -0.004, "p": -0.007, "d": -0.001}, "isotropic_a_MHz": {"HSE06": 33.0, "DD-PBE0": 35.8, "r²SCAN": 35.4, "PBEsol": 31.1}, "axial_b_MHz": {"HSE06": -0.95, "DD-PBE0": -0.9, "r²SCAN": -0.73, "PBEsol": -0.99}, "principal_values_in_HSE06_MHz": [34.1, 33.9, 31.1], "axis_of_b_in_HSE06": "0.42 -0.39 0.82"}, {"nucleus": "¹⁷O", "count": 1, "place_Å": "0.45 1.00 2.57", "from_the_nearest_atom_with_the_most_spin_Å": 2.5, "neighbours": "2 Si at 1.59 to 1.72 Å", "spin_on_each_atom": {"HSE06": 0.02, "DD-PBE0": 0.017, "r²SCAN": 0.024, "PBEsol": 0.032}, "spin_in_its_sphere_in_HSE06": {"s": 0.001, "p": 0.016}, "isotropic_a_MHz": {"HSE06": -11.0, "DD-PBE0": -11.2, "r²SCAN": -12.3, "PBEsol": -10.2}, "core's_part_of_a_in_HSE06_MHz": 2.63, "axial_b_MHz": {"HSE06": -3.83, "DD-PBE0": -3.32, "r²SCAN": -4.53, "PBEsol": -5.4}, "principal_values_in_HSE06_MHz": [-18.7, -7.27, -7.08], "axis_of_b_in_HSE06": "0.69 -0.29 0.67", "quadrupole_coupling_eQVzz/h_MHz": {"HSE06": -5.07, "DD-PBE0": -5.18, "r²SCAN": -4.81, "PBEsol": -4.7}, "η_in_HSE06": 0.24}, {"nucleus": "¹⁷O", "count": 1, "place_Å": "-1.96 -0.83 -1.45", "from_the_nearest_atom_with_the_most_spin_Å": 2.8, "neighbours": "2 Si at 1.61 to 1.62 Å", "spin_on_each_atom": {"HSE06": 0.015, "DD-PBE0": 0.014, "r²SCAN": 0.017, "PBEsol": 0.019}, "spin_in_its_sphere_in_HSE06": {"s": 0.001, "p": 0.013}, "isotropic_a_MHz": {"HSE06": -3.49, "DD-PBE0": -4.21, "r²SCAN": -4.1, "PBEsol": -2.18}, "core's_part_of_a_in_HSE06_MHz": 2.31, "axial_b_MHz": {"HSE06": -3.24, "DD-PBE0": -3.03, "r²SCAN": -3.59, "PBEsol": -3.68}, "principal_values_in_HSE06_MHz": [-9.97, -0.32, -0.18], "axis_of_b_in_HSE06": "0.71 0.53 0.45", "quadrupole_coupling_eQVzz/h_MHz": {"HSE06": -5.67, "DD-PBE0": -5.77, "r²SCAN": -5.38, "PBEsol": -5.35}, "η_in_HSE06": 0.17}, {"nucleus": "¹⁷O", "count": 1, "place_Å": "-2.60 2.91 2.08", "from_the_nearest_atom_with_the_most_spin_Å": 3.35, "neighbours": "2 Si at 1.61 Å", "spin_on_each_atom": {"HSE06": 0.005, "DD-PBE0": 0.005, "r²SCAN": 0.006, "PBEsol": 0.006}, "spin_in_its_sphere_in_HSE06": {"p": 0.002}, "isotropic_a_MHz": {"HSE06": -2.34, "DD-PBE0": -2.26, "r²SCAN": -2.9, "PBEsol": -2.41}, "core's_part_of_a_in_HSE06_MHz": 0.35, "axial_b_MHz": {"HSE06": -0.75, "DD-PBE0": -0.71, "r²SCAN": -0.85, "PBEsol": -0.79}, "principal_values_in_HSE06_MHz": [-3.83, -1.61, -1.58], "axis_of_b_in_HSE06": "-0.54 0.68 0.49", "quadrupole_coupling_eQVzz/h_MHz": {"HSE06": -5.58, "DD-PBE0": -5.67, "r²SCAN": -5.34, "PBEsol": -5.31}, "η_in_HSE06": 0.18}, {"nucleus": "¹⁷O", "count": 1, "place_Å": "-3.07 -0.21 0.82", "from_the_nearest_atom_with_the_most_spin_Å": 2.74, "neighbours": "2 Si at 1.60 to 1.63 Å", "spin_on_each_atom": {"HSE06": 0.007, "DD-PBE0": 0.006, "r²SCAN": 0.008, "PBEsol": 0.01}, "spin_in_its_sphere_in_HSE06": {"p": 0.006}, "isotropic_a_MHz": {"HSE06": -0.12, "DD-PBE0": -0.17, "r²SCAN": -0.37, "PBEsol": 0.57}, "core's_part_of_a_in_HSE06_MHz": 0.99, "axial_b_MHz": {"HSE06": -1.5, "DD-PBE0": -1.36, "r²SCAN": -1.72, "PBEsol": -1.81}, "principal_values_in_HSE06_MHz": [-3.12, 1.58, 1.17], "axis_of_b_in_HSE06": "0.61 0.75 0.27", "quadrupole_coupling_eQVzz/h_MHz": {"HSE06": -5.27, "DD-PBE0": -5.37, "r²SCAN": -5.02, "PBEsol": -4.97}, "η_in_HSE06": 0.2}], "agreement_between_methods": {"about": "Each is against HSE06. The overlap is 1 − Σ|s − s′|/Σ(|s| + |s′|) over all atoms, and is 1 where their spins are the same. The counts and the mean are over the shells above that have a principal value of 5 MHz or more in HSE06, and the mean is of the changes' sizes, in the principal value whose axis lies nearest to that of HSE06's largest.", "DD-PBE0": {"overlap_of_the_atoms'_spins": 0.98, "shells_with_the_same_sign_of_a": "6 of 6", "same_strongest_shell": true, "mean_change_in_the_largest_principal_value_percent": 6}, "r²SCAN": {"overlap_of_the_atoms'_spins": 0.98, "shells_with_the_same_sign_of_a": "6 of 6", "same_strongest_shell": true, "mean_change_in_the_largest_principal_value_percent": 12}, "PBEsol": {"overlap_of_the_atoms'_spins": 0.94, "shells_with_the_same_sign_of_a": "6 of 6", "same_strongest_shell": true, "mean_change_in_the_largest_principal_value_percent": 9}}, "host_crystal": {"space_group": "P3_221", "primitive_cell_Å": ["4.9192 0.0000 0.0000", "-2.4596 4.2602 0.0000", "0.0000 0.0000 5.4160"], "supercell_matrix": [[-2, 1, 0], [-2, -3, 0], [2, 1, 2]], "nearest_image_Å": 13}, "run_times": ["a rough start in PBEsol or PBEsol+U, an HSE06 relaxation, and the couplings in HSE06 and then in the three other methods, in VASP (145 atoms): 3,921 s on 16 vCPUs (AMD EPYC)."]}